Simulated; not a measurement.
{"formula": "Ni3VTe2S2", "space_group": "Cmm2", "property": "relaxed structure and formation energy", "method": {"name": "r²SCAN", "program": "dft", "known_error": "On magnetic metals in our tests, it missed measured formation enthalpies by 0.08 eV per atom and volumes by 2% on average. Its competing phases and elements may have used any of our builds. Put on one zero, their energies agreed within 0.13 meV per atom in nine of ten, but about one magnetic run in fifty ended in another state."}, "notes": ["A learned potential took the relaxation's first steps, and DFT finished it. No distortion of lower symmetry was looked for, except any that an order of spins or orbitals brings, so the crystal may be unstable against one.", "The values with spin–orbit coupling rest on a further run, with no atom moved and the spins started along c. All the others leave it out.", "The hull is built from a list of measured and predicted phases of these elements, in the same method. Most of those were relaxed by a learned potential and then loosely by DFT, which in a few left the potential's cell as it was.", "In our tests the cohesive energies of 22 transition metals missed by 0.4 eV per atom on average, and a compound carries its elements' errors in proportion.", "The states at the Fermi level are averaged over about 0.1 eV.", "A label such as Ni1 counts that element's sites, in the structure's order.", "The formation energy is relative to ferromagnetic fcc Ni, bcc V, trigonal Te and orthorhombic S₈.", "Our list of phases has no other structure of this formula, so none was compared.", "Without a U, r²SCAN can turn an insulating sulfide or selenide with moments into a metal, as r²SCAN did GaV₄S₈ in our tests, though most such metals had no gap in HSE06 either."], "caution": "Some of these results are doubtful; see the notes after them.", "values": {"formation_energy_eV_per_atom": -0.482, "energy_above_hull_meV_per_atom": 86, "cohesive_energy_eV_per_atom": 4.12, "band_gap_eV": 0.0, "states_at_fermi_level_per_eV_per_atom": 0.68, "unenhanced_sommerfeld_coefficient_mJ_per_K2_per_mol_of_atoms": 1.61, "density_g_per_cm3": 5.58, "volume_Å3_per_atom": 20.32, "magnetic_order": "ferromagnetic", "kind_of_order_is_decided_in_this_method": false, "net_moment_μB_per_formula_unit": 2.02, "formation_energy_with_spin_orbit_eV_per_atom": -0.478, "band_gap_with_spin_orbit_eV": 0.0, "states_at_fermi_level_with_spin_orbit_per_eV_per_atom": 0.68, "dimensions_of_bonding": 3, "is_polar": true, "nearest_neighbours_Å": {"V–S": 2.19, "Ni–S": 2.22, "Ni–Te": 2.51}, "neighbours": {"Ni1": "2 S at 2.22 Å (106° apart), 2 Te at 2.51 Å and 2 V at 2.63 and 2.83 Å [NiS₂Te₂ tetrahedron, angles 106 to 113°]", "Ni2": "2 S at 2.23 Å (122° apart), 2 Te at 2.52 Å and 2 V at 2.74 Å [NiS₂Te₂ tetrahedron, angles 99 to 122°]", "V": "2 S at 2.19 Å (108° apart), 2 Te at 2.53 Å and 6 Ni (1 at 2.63, 4 at 2.74 and 1 at 2.83 Å) [VS₂Te₂ tetrahedron]", "Te": "3 Ni (1 at 2.51 and 2 at 2.52 Å) and 1 V at 2.53 Å", "S": "1 V at 2.19 Å and 3 Ni (1 at 2.22 and 2 at 2.23 Å)"}, "shortest_distances_of_other_pairs_Å": {"Ni–Ni": 3.65}, "lowest_mixture_of_other_formulas": [{"formula": "Ni3Te4", "space_group": "Fd-3m", "share_of_atoms": 0.292, "formation_energy_eV_per_atom": -0.221, "structure_is_by_analogy": true}, {"formula": "V3S4", "space_group": "C2/m", "share_of_atoms": 0.292, "formation_energy_eV_per_atom": -1.304, "structure_is_from": "the Materials Project"}, {"formula": "Ni3S2", "space_group": "R32", "share_of_atoms": 0.208, "formation_energy_eV_per_atom": -0.432, "structure_is_from": "the Materials Project"}, {"formula": "Ni3Te2", "space_group": "R32", "share_of_atoms": 0.208, "formation_energy_eV_per_atom": -0.162, "structure_is_by_analogy": true}], "energy_above_that_mixture_meV_per_atom": 86}, "structure": {"cell": {"a": 7.646, "b": 7.784, "c": 5.462}, "sites": [["Ni", "2a", 0, 0, 0], ["Ni", "4c", 0.25, 0.25, 0.444], ["V", "2a", 0, 0, 0.4819], ["Te", "4e", 0, 0.2685, 0.7445], ["S", "4d", 0.2317, 0, 0.2456]], "relaxed_in": "r²SCAN", "before_relaxation": {"source": "a calculated one from the Open Quantum Materials Database", "space_group": "Cmm2", "cell": {"a": 7.571, "b": 7.835, "c": 5.454}, "sites": [["Ni", "2a", 0, 0, 0], ["Ni", "4c", 0.25, 0.25, 0.4428], ["V", "2a", 0, 0, 0.4894], ["Te", "4e", 0, 0.271, 0.7493], ["S", "4d", 0.2343, 0, 0.2476]]}}, "notes_on_the_results": {"notes": ["Through its 2 Te and 2 S, each Ni shares edges with 2 V, and corners with 8 Ni (Ni–S/Te–Ni 98 to 121°). Through its 2 Te and 2 S, V shares edges with 6 Ni.", "The Ni₃Te₂ in the mixture lies 14 meV per atom below a measured form, which is in space group P2_1/m (COD 1533591).", "The magnetic order is undecided, since the lowest states are too close to rank with confidence. DFT often gives a metal weak moments that the real one lacks, so this one's may not be real."]}, "run_times": {"relaxation_and_ground_state": ["The learned potential PET-OMat, first guess at the structure, which DFT may not use (8 atoms): 9 s on 4 vCPUs (AMD EPYC).", "r²SCAN single point, 10 runs (8 atoms): from 11 s (200 k-points, light settings) to 51 s (200 k-points, spin-polarised, light settings) on 4 vCPUs (AMD EPYC), summing to 4.0 min.", "r²SCAN single point, 15 runs (spin-polarised): from 13 s (16 atoms, 100 k-points, light settings) to 35 s (16 atoms, 120 k-points, light settings) on 16 vCPUs, summing to 5.4 min.", "r²SCAN relaxation, 4 runs (spin-polarised): from 28 s (16 atoms, 144 k-points, 5 steps) to 39 s (8 atoms, 600 k-points, 5 steps) on 16 vCPUs (AMD EPYC), summing to 2.3 min.", "r²SCAN single point with band energies (8 atoms, 600 k-points, bands at 231 k-points, spin-polarised): 31 s on 16 vCPUs (AMD EPYC).", "r²SCAN single point with density of states (8 atoms, 108 k-points, 864-point k-mesh for the density of states, spin-polarised): 18 s on 16 vCPUs (AMD EPYC).", "r²SCAN+SOC single point with density of states (8 atoms, 108 k-points, 864-point k-mesh for the density of states): 36 s on 16 vCPUs (AMD EPYC).", "Together these used 2.7 vCPU-hours."]}}